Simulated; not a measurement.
{"formula": "Ba6CuIn2N", "space_group": "C2/m", "property": "Bader charges", "method": {"name": "r²SCAN, with Bader's analysis of the density", "program": "our DFT code", "known_error": "In our tests on over 100 crystals, our DFT code's and VASP's mean charges of an element differed by 0.01 e in the median, and by about 0.3 e at most, in perchlorates, where our DFT code's match a calculation with all the electrons."}, "notes": ["A Bader charge is not an oxidation state: in a salt it's usually smaller, and in an alloy it also counts how the atoms share the space.", "Our own script averages the atoms' charges, and gives any maximum of the density on a bond between two like atoms of a non-metal or metalloid to those atoms.", "Electrons between the atoms, as in an electride, count as an atom's unless the density has a maximum there."], "caution": "The crystal's structure or ground state is in some doubt; see the notes after the results.", "structure": {"cell": {"a": 14.14, "b": 8.166, "c": 8.292, "beta": 125.25}, "sites": [["Ba", "4i", 0.2699, 0, 0.1898], ["Ba", "8j", 0.0431, 0.2661, 0.3146], ["Cu", "2a", 0, 0, 0], ["In", "4i", 0.2463, 0, 0.7387], ["N", "2d", 0, 0.5, 0.5]], "relaxed_in": "r²SCAN", "starting_structure": "a calculated one from the Alexandria database"}, "values": {"mean_charges_e": {"Ba": 1.1, "Cu": -0.99, "In": -1.89, "N": -1.84}, "mean_basin_volumes_Å3": {"Ba": 33.6, "Cu": 33.4, "In": 68.2, "N": 19.5}}, "ground_state": {"method": "r²SCAN", "program": "our DFT code", "energy_above_hull_meV_per_atom": 74, "magnetic_order": "ferromagnetic", "kind_of_order_is_decided_in_this_method": false}, "notes_on_the_results": {"notes": ["The remaining notes are on the crystal's structure and ground state.", "The crystal's relaxation began in space group P-1 with 10 atoms in the primitive cell, and ended within 0.03 Å of the higher symmetry of space group C2/m.", "The magnetic order is undecided, since the lowest states are too close to rank with confidence. DFT often gives a metal weak moments that the real one lacks, so this one's may not be real."]}, "run_times": {"this_property": ["Our DFT code, r²SCAN single point with Bader charges (10 atoms, 6×6×6 k-mesh, spin-polarised): 1.8 min on 16 vCPUs (AMD EPYC)."]}}